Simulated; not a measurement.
{"formula": "YbCoC2", "space_group": "Amm2", "property": "orbital make-up of the electronic states", "method": {"name": "r²SCAN, with Löwdin's projections of the states", "program": "our DFT code", "known_error": "In our tests on 61 crystals, our DFT code and VASP agreed within 0.05 eV on a centre and 1 point on a share nine times in ten, but another choice of orbitals often changes a share by 10 to 60% of itself, and typically moves a centre by 0.1 eV, or by 0.3 for an early metal's d and 0.7 for a metal's p."}, "notes": ["Our DFT code projects the states on free atoms' orbitals, made orthogonal by Löwdin's method, and our own script averages over energy, so counts and shares are approximate.", "A shell's centre is the mean energy of the middle 80% of its filled states, over all its element's atoms, and its marks are the means around their 10% and 90% points. Its count includes its share of the bonds, so a formally empty shell has one too.", "Energies are from the Fermi level, and states are counted down to −12 eV, or −17 for Yb 5d and C 2p. A shell may have gaps between its marks, so its centre is a mean and needn't be a level. Weight in a distant band can pull a mark far out, and the centre too.", "Densities of states are of both spins, and are converged to about 5%, except beside narrow peaks and in dips. Those at the Fermi level are averaged over about 0.1 eV, so beside a steep edge they take in its tail.", "The rest of the states lies in shells that aren't named, such as most elements' outer s, or in no orbital, as between the atoms. Most metals' empty p shells aren't projected on, so their neighbours' counts and shares take in part of that weight.", "The d shell of Yb is wide enough to take in part of the neighbours' states, so its weight in the filled states and at the Fermi level can be too high.", "These states are calculated without spin–orbit coupling, which would split Yb 4f.", "The remaining notes are on the crystal's structure and ground state.", "r²SCAN binds trivalent Yb too weakly, by about 0.6 eV for each Yb atom beyond its usual error, and divalent YbCl₂ by 0.4, in our tests against measurement. It also puts Yb's filled 4f levels too high, which narrows the gap of a compound of divalent Yb or closes it.", "r²SCAN can give a metal moments that are too large, or that the real one lacks, and can choose the wrong order."], "structure": {"cell": {"a": 3.562, "b": 4.468, "c": 5.877}, "sites": [["Yb", "2a", 0, 0, 0], ["Co", "2b", 0.5, 0, 0.387], ["C", "4e", 0.5, 0.1539, 0.6978]], "relaxed_in": "r²SCAN", "starting_structure": "a calculated one from the Materials Project"}, "values": {"filled_shells": {"Yb 5d": {"electrons_per_atom": 1.9, "centre_eV": -4.57, "lower_mark_eV": null, "upper_mark_eV": -0.9}, "Yb 4f": {"electrons_per_atom": 13.5, "centre_eV": -1.03, "lower_mark_eV": -1.6, "upper_mark_eV": -0.5}, "Co 3d": {"electrons_per_atom": 7.7, "centre_eV": -1.97, "lower_mark_eV": -4.9, "upper_mark_eV": -0.6}, "C 2p": {"electrons_per_atom": 3.2, "centre_eV": -5.1, "lower_mark_eV": -10.0, "upper_mark_eV": -1.7}}, "states_at_the_fermi_level_per_eV_per_atom": 0.44, "mean_states_per_eV_per_atom_in_ranges_from_the_fermi_level": {"−1.5 to 0 eV": 2.69, "−0.3 to 0 eV": 0.48, "0 to 0.3 eV": 0.68, "0 to 1.5 eV": 0.36}, "shares_at_the_fermi_level_percent": {"Yb 4f": 49, "Co 3d": 30, "C 2p": 10, "Yb 5d": 7, "the rest": 3}, "states_at_the_fermi_level_per_eV_per_atom_of_its_element": {"Yb 5d": 0.12, "Yb 4f": 0.88, "Co 3d": 0.54, "C 2p": 0.092}}, "ground_state": {"method": "r²SCAN", "program": "our DFT code", "energy_above_hull_meV_per_atom": 0, "magnetic_order": "ferromagnetic"}, "notes_on_the_results": {"notes": ["Part of Yb 5d lies far down, among the s bands, which pull its lower mark down to −12.9 eV, so that isn't given as a value.", "Within 1.5 eV of the Fermi level the density of states, per eV and atom and averaged over about 0.1 eV, is highest (8.15) at −1.10 eV. It stays above half of that from −1.28 to −0.98 eV. Within 1.5 eV of the Fermi level it is lowest (0.23) at +1.20 eV.", "The remaining notes are on the crystal's structure and ground state.", "Spin–orbit coupling takes the ground state's density of states at the Fermi level from 0.44 to 0.57 per eV per atom."]}, "run_times": {"this_property": ["Our DFT code, r²SCAN single point with density of states (4 atoms, 10×10×10 k-mesh, 18×18×18 k-mesh for the density of states, spin-polarised): 61 s on 16 vCPUs (AMD EPYC)."]}}